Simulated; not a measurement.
{"material": "Hf0.5Zr0.5O2 with Sn on 6.25% of the cation sites and uncompensated vacancies on 3.12% of the O sites, stress-free", "wanted": "its permittivity, stiffness and piezoelectric constants", "series": ["Hf0.5Zr0.5O2 with 2 Sn on cation sites and n uncompensated anion vacancies, in a cell of 32 formula units, stress-free: the number n changes", "Hf0.5Zr0.5O2 with 2 X on cation sites and 2 uncompensated anion vacancies, in a cell of 32 formula units, stress-free: the element X changes", "Fluorite oxides with 2 Sn on cation sites and 2 uncompensated anion vacancies, in a cell of 32 formula units, stress-free: the host changes"], "method": "Plane-wave PAW DFT in our DFT code, at 0 K, in a neutral periodic cell of 32 formula units, Hf15Zr15Sn2O62, with a smooth cutoff centred at 570 eV (510 in HSE06). Structures were searched with the learned potential PET-MAD, and relaxed on the forces of r²SCAN+rVV10. The cations are in one fixed quasi-random arrangement. Vacancies and guest anions are on the lowest sites that a search of each stress-free phase found. The search for the tetragonal phase leans against forms in which Hf and Zr lose their eighth bond, so such a form can lie lower. The cell's edges are relaxed and its angles held, but for the monoclinic one. Values in r²SCAN, PBEsol, LDA and HSE06 are each relaxed again in that functional, on its own lattice. Gaps are between the last filled and the first empty level on four k-points that include Γ, after a search for lower electronic states. Optical permittivities and Born charges are by perturbation theory, on k-points that our DFT code refines. The ions' harmonic response, the stiffness and the Berry phases are by finite differences on the k-point (¼, ¼, ¼), and in HSE06 on those four points.", "definitions": "Permittivities are relative and at fixed strain, stiffnesses are at fixed field, and piezoelectric constants are the proper ones. All are those of one domain, with no part from moving walls, hopping defects or a change of phase. Axes 1, 2 and 3 are x, y and z, which lie along or near each cell's a, b and c. In the polar phase a is the long axis, and c points along the polarisation as counted from the fluorite structure. The tetragonal phase has a cell like the fluorite's, and its fourfold axis is that of its largest shift, which is usually a. d33f is along c, with the plane across it clamped. A mean is a third of the trace. The effective polar frequency is that at which one vibration with all the Born charges' strength would give the ions' part of the permittivity. The shifts are means along axis 3, for a field or a strain along it, and linearity is tested only there. Coordinations are Hoppe's effective ones.", "known_errors": ["Mean errors of r²SCAN+rVV10 against measurements at room temperature, with marks that were set beforehand: monoclinic and polar fluorites' static permittivity, 17% on 4 values (mark 25%); bulk yttria-stabilised zirconia's static permittivity, 21% on 4 values (mark 20%) and 44% on 1 change with doping, which misses; doped tetragonal and cubic films' static permittivity, 41% on 6 values (mark 25%), which misses; yttria-stabilised zirconia's optical permittivity, 9% on 1 value (mark 10%).", "For HfO2 and its alloys alone, the sizes were off by these amounts: static permittivity −31 to +145% (8 values).", "For ZrO2 and its alloys alone, the sizes were off by these amounts: static permittivity −11 to +27% (6 values); optical permittivity +9% (1 value).", "Laboratories differ by up to about half on these permittivities. Stiffnesses, piezoelectric constants, strained films and uncompensated vacancies weren't checked against measurements.", "Against denser k-meshes, in one or two doped cells, the semilocal permittivities, stiffnesses and e33 moved by 0.2% at most, and the shears' e by under 2%, but the one k-point splits tetragonal HfO2's two equal principal values by up to 6%.", "In 16 polar cells VASP, along our DFT code's patterns of shifts, differed on average by 2.9% in the ions' part of ε33, 3.7% in e33 and 0.6% in C33.", "In 3 doped hafnias, the standard deviation between two or three quasi-random arrangements was 0 to 2% in the monoclinic phase's mean static permittivity, 1 to 5% in the polar one's, 18 to 39% in the tetragonal one's and 7 to 43% in e33.", "In 5 doped zirconias, the standard deviation between two or three quasi-random arrangements was 0 to 1% in the monoclinic phase's mean static permittivity, 1 to 10% in the polar one's, 2 to 7% in the tetragonal one's and 3 to 32% in e33."], "doubts": ["Some of these results are doubtful; see the notes after them."], "phases": {"polar orthorhombic (Pca2₁)": {"mean_static_permittivity": {"r²SCAN+rVV10": 23.9, "r²SCAN": 24.6, "PBEsol": 25.3, "LDA": 23.9, "HSE06": 23.7}, "static_permittivity_11_22_33": {"r²SCAN+rVV10": [21.2, 25.2, 25.3], "r²SCAN": [21.7, 26.0, 26.0], "PBEsol": [22.6, 26.9, 26.3], "LDA": [21.4, 25.5, 24.8], "HSE06": [21.1, 24.9, 25.2]}, "mean_optical_permittivity": {"r²SCAN+rVV10": 5.07, "r²SCAN": 5.04, "PBEsol": 5.54, "LDA": 5.55, "HSE06": 4.71}, "e33_C_per_m2": {"r²SCAN+rVV10": -1.32, "r²SCAN": -1.14, "PBEsol": -1.24, "LDA": -1.45, "HSE06": -1.11}, "e31_C_per_m2": {"r²SCAN+rVV10": -1.76, "r²SCAN": -1.95, "PBEsol": -1.62, "LDA": -1.35, "HSE06": -1.97}, "e32_C_per_m2": {"r²SCAN+rVV10": -1.81, "r²SCAN": -1.75, "PBEsol": -1.71, "LDA": -1.7, "HSE06": -1.66}, "e15_C_per_m2": {"r²SCAN+rVV10": -0.32, "r²SCAN": -0.39, "PBEsol": -0.3, "LDA": -0.22, "HSE06": -0.42}, "e24_C_per_m2": {"r²SCAN+rVV10": 0.61, "r²SCAN": 0.62, "PBEsol": 0.67, "LDA": 0.68, "HSE06": 0.53}, "d33_pm_per_V": {"r²SCAN+rVV10": -1.6, "r²SCAN": -1.0, "PBEsol": -1.6, "LDA": -2.5, "HSE06": -1.0}, "d31_pm_per_V": {"r²SCAN+rVV10": -3.4, "r²SCAN": -4.6, "PBEsol": -3.2, "LDA": -1.7, "HSE06": -4.9}, "d32_pm_per_V": {"r²SCAN+rVV10": -3.4, "r²SCAN": -3.1, "PBEsol": -3.4, "LDA": -3.3, "HSE06": -2.7}, "d15_pm_per_V": {"r²SCAN+rVV10": -3.9, "r²SCAN": -5.0, "PBEsol": -3.9, "LDA": -2.5, "HSE06": -5.5}, "d24_pm_per_V": {"r²SCAN+rVV10": 7.3, "r²SCAN": 7.6, "PBEsol": 8.6, "LDA": 8.3, "HSE06": 6.4}, "d33f_pm_per_V": {"r²SCAN+rVV10": -3.69, "r²SCAN": -3.17, "PBEsol": -3.64, "LDA": -4.13, "HSE06": -3.01}, "C11_C22_C33_GPa": {"r²SCAN+rVV10": [345, 353, 356], "r²SCAN": [326, 354, 357], "PBEsol": [334, 338, 338], "LDA": [367, 352, 350], "HSE06": [322, 364, 364]}, "C23_C13_C12_GPa": {"r²SCAN+rVV10": [117, 98, 122], "r²SCAN": [117, 92, 115], "PBEsol": [113, 98, 121], "LDA": [119, 111, 137], "HSE06": [117, 88, 113]}, "C44_C55_C66_GPa": {"r²SCAN+rVV10": [84, 85, 111], "r²SCAN": [82, 79, 106], "PBEsol": [78, 80, 104], "LDA": [83, 89, 113], "HSE06": [85, 77, 106]}, "Hill_bulk_and_shear_moduli_GPa": {"r²SCAN+rVV10": [192, 102], "r²SCAN": [187, 99], "PBEsol": [186, 96], "LDA": [200, 102], "HSE06": [187, 100]}, "gap_eV": {"r²SCAN+rVV10": 2.86, "r²SCAN": 2.86, "PBEsol": 2.44, "LDA": 2.44, "HSE06": 3.51}, "lattice_constants_A": {"r²SCAN+rVV10": [5.272, 5.023, 5.081], "r²SCAN": [5.29, 5.037, 5.096], "PBEsol": [5.263, 5.02, 5.076], "LDA": [5.217, 4.981, 5.033], "HSE06": [5.281, 5.033, 5.091]}, "what_explains_them_in_r²SCAN+rVV10": {"volume_per_cation_site_A3": 33.63, "density_g_per_cm3": 8.139, "by_element": {"Sn": {"coordination": 4.9, "bond_A": 2.269, "bader_charge_e": 1.45, "mean_born_charge_e": 3.4, "shift_against_O_pm_per_MV_per_cm": 0.71, "shift_against_O_pm_per_percent_of_strain": -2.65}, "Hf": {"coordination": 6.6, "bond_A": 2.125, "bader_charge_e": 2.72, "mean_born_charge_e": 5.27, "shift_against_O_pm_per_MV_per_cm": 0.81, "shift_against_O_pm_per_percent_of_strain": -1.01}, "Zr": {"coordination": 6.6, "bond_A": 2.139, "bader_charge_e": 2.68, "mean_born_charge_e": 5.35, "shift_against_O_pm_per_MV_per_cm": 0.86, "shift_against_O_pm_per_percent_of_strain": -0.95}, "O": {"coordination": 3.3, "bond_A": 2.135, "bader_charge_e": -1.35, "mean_born_charge_e": -2.68}}, "largest_shear_stress_that_the_held_shape_leaves_GPa": 0.5, "anions'_mean_polar_shift_A": 0.275, "vacancies'_and_guest_anions'_sites": [{"what": "anion vacancy", "bonded_sites": ["Hf", "Sn", "Zr"], "nearest_dopant_A": 2.0, "nearest_vacancy_A": 6.9}, {"what": "anion vacancy", "bonded_sites": ["Hf", "Sn", "Zr"], "nearest_dopant_A": 2.0, "nearest_vacancy_A": 6.9}], "effective_polar_frequency_per_cm": 301, "ions'_part_of_the_permittivity_33": {"linear": 20.3, "between fields of ±1 MV/cm": 20.3}, "with_the_ions_clamped": {"e33_C_per_m2": 0.67, "C33_GPa": 417}, "ions'_part_of_e33_C_per_m2": {"linear": -1.99, "between strains of ±0.5%": -1.99}}}, "tetragonal (P4₂/nmc)": {"mean_static_permittivity": {"r²SCAN+rVV10": 43.3, "r²SCAN": 41.0, "PBEsol": 43.2, "LDA": 39.3, "HSE06": 34.8}, "static_permittivity's_principal_values": {"r²SCAN+rVV10": [19.4, 50.4, 60.0], "r²SCAN": [19.3, 51.3, 52.6], "PBEsol": [20.7, 49.5, 59.4], "LDA": [20.9, 45.9, 51.2], "HSE06": [19.1, 38.8, 46.6]}, "mean_optical_permittivity": {"r²SCAN+rVV10": 5.08, "r²SCAN": 5.04, "PBEsol": 5.55, "LDA": 5.57, "HSE06": 4.7}, "Hill_bulk_and_shear_moduli_GPa": {"r²SCAN+rVV10": [188, 59]}, "gap_eV": {"r²SCAN+rVV10": 3.19, "r²SCAN": 3.2, "PBEsol": 2.8, "LDA": 2.76, "HSE06": 3.91}, "lattice_constants_A": {"r²SCAN+rVV10": [5.194, 5.073, 5.075], "r²SCAN": [5.223, 5.086, 5.093], "PBEsol": [5.179, 5.069, 5.074], "LDA": [5.118, 5.029, 5.032], "HSE06": [5.215, 5.08, 5.092]}, "share_of_Hf_and_Zr_with_eight_bonds_of_those_that_vacancies_allow": {"r²SCAN+rVV10": 0.89, "r²SCAN": 0.76, "PBEsol": 0.8, "LDA": 0.89, "HSE06": 0.58}, "what_explains_them_in_r²SCAN+rVV10": {"volume_per_cation_site_A3": 33.43, "density_g_per_cm3": 8.188, "by_element": {"Sn": {"coordination": 4.2, "bond_A": 2.194, "bader_charge_e": 1.44, "mean_born_charge_e": 3.2, "shift_against_O_pm_per_MV_per_cm": 1.14}, "Hf": {"coordination": 6.3, "bond_A": 2.128, "bader_charge_e": 2.73, "mean_born_charge_e": 5.32, "shift_against_O_pm_per_MV_per_cm": 2.25}, "Zr": {"coordination": 6.6, "bond_A": 2.145, "bader_charge_e": 2.69, "mean_born_charge_e": 5.4, "shift_against_O_pm_per_MV_per_cm": 2.13}, "O": {"coordination": 3.3, "bond_A": 2.14, "bader_charge_e": -1.36, "mean_born_charge_e": -2.7}}, "largest_shear_stress_that_the_held_shape_leaves_GPa": 0.6, "anions'_mean_tetragonal_shift_along_a_b_c_A": [0.28, 0.0, 0.04], "vacancies'_and_guest_anions'_sites": [{"what": "anion vacancy", "bonded_sites": ["Hf", "Sn", "Zr", "Zr"], "nearest_dopant_A": 2.1, "nearest_vacancy_A": 5.7}, {"what": "anion vacancy", "bonded_sites": ["Hf", "Hf", "Sn", "Zr"], "nearest_dopant_A": 2.1, "nearest_vacancy_A": 5.7}], "effective_polar_frequency_per_cm": 212, "ions'_part_of_the_permittivity_33": {"linear": 50.8, "between fields of ±1 MV/cm": 51.5}}}, "monoclinic (P2₁/c)": {"mean_static_permittivity": {"r²SCAN+rVV10": 19.8, "r²SCAN": 20.0, "PBEsol": 21.0, "LDA": 20.3, "HSE06": 19.2}, "static_permittivity's_principal_values": {"r²SCAN+rVV10": [16.6, 20.6, 22.1], "r²SCAN": [17.0, 20.8, 22.3], "PBEsol": [17.6, 21.9, 23.5], "LDA": [16.7, 21.1, 23.2], "HSE06": [16.7, 19.7, 21.3]}, "mean_optical_permittivity": {"r²SCAN+rVV10": 4.94, "r²SCAN": 4.9, "PBEsol": 5.37, "LDA": 5.39, "HSE06": 4.57}, "Hill_bulk_and_shear_moduli_GPa": {"r²SCAN+rVV10": [168, 87]}, "gap_eV": {"r²SCAN+rVV10": 3.12, "r²SCAN": 3.12, "PBEsol": 2.68, "LDA": 2.64, "HSE06": 3.86}, "lattice_constants_A": {"r²SCAN+rVV10": [5.282, 5.084, 5.201], "r²SCAN": [5.319, 5.111, 5.197], "PBEsol": [5.289, 5.089, 5.191], "LDA": [5.23, 5.04, 5.16], "HSE06": [5.321, 5.118, 5.176]}, "what_explains_them_in_r²SCAN+rVV10": {"angles_deg": [90.0, 90.0, 98.5], "volume_per_cation_site_A3": 34.52, "density_g_per_cm3": 7.93, "by_element": {"Sn": {"coordination": 4.1, "bond_A": 2.208, "bader_charge_e": 1.45, "mean_born_charge_e": 3.34, "shift_against_O_pm_per_MV_per_cm": 1.28}, "Hf": {"coordination": 6.6, "bond_A": 2.125, "bader_charge_e": 2.71, "mean_born_charge_e": 5.22, "shift_against_O_pm_per_MV_per_cm": 0.53}, "Zr": {"coordination": 6.5, "bond_A": 2.134, "bader_charge_e": 2.67, "mean_born_charge_e": 5.3, "shift_against_O_pm_per_MV_per_cm": 0.57}, "O": {"coordination": 3.4, "bond_A": 2.132, "bader_charge_e": -1.35, "mean_born_charge_e": -2.65}}, "vacancies'_and_guest_anions'_sites": [{"what": "anion vacancy", "bonded_sites": ["Hf", "Sn", "Zr"], "nearest_dopant_A": 2.1, "nearest_vacancy_A": 7.5}, {"what": "anion vacancy", "bonded_sites": ["Hf", "Sn", "Zr"], "nearest_dopant_A": 2.1, "nearest_vacancy_A": 7.5}], "effective_polar_frequency_per_cm": 336, "ions'_part_of_the_permittivity_33": {"linear": 15.6, "between fields of ±1 MV/cm": 15.6}}}}, "changes": {"from": "Hf0.5Zr0.5O2 with Sn on 6.25% of the cation sites, stress-free", "the polar phase's mean static permittivity": {"r²SCAN+rVV10": 1.1, "r²SCAN": 0.9, "PBEsol": 1.2, "LDA": 1.4, "HSE06": 0.8, "methods_agree_on_the_sign": "yes"}, "the polar phase's e33, in C/m²": {"r²SCAN+rVV10": 0.48, "r²SCAN": 0.67, "PBEsol": 0.44, "LDA": 0.31, "HSE06": 0.72, "methods_agree_on_the_sign": "yes"}, "the polar phase's d33 with its plane clamped, in pm/V": {"r²SCAN+rVV10": 1.01, "r²SCAN": 1.6, "PBEsol": 0.92, "LDA": 0.47, "HSE06": 1.74, "methods_agree_on_the_sign": "yes"}, "the tetragonal phase's mean static permittivity": {"r²SCAN+rVV10": -28.8, "r²SCAN": 2.7, "PBEsol": -26.5, "LDA": -13.2, "HSE06": 0.9, "methods_agree_on_the_sign": "no", "note": "In at least one method the other case's tetragonal cell is far from its pure phase."}, "the monoclinic phase's mean static permittivity": {"r²SCAN+rVV10": 1.5, "r²SCAN": 1.3, "PBEsol": 1.8, "LDA": 2.0, "HSE06": 1.0, "methods_agree_on_the_sign": "yes"}}, "r²SCAN+rVV10_structure_of_the_polar_phase": {"cell_A": [[10.543, 0.0, 0.0], [0.0, 10.046, 0.0], [0.0, 0.0, 10.161]], "fractional_positions": {"Sn": "0.0009 0.0251 0.0034; 0.7552 0.5186 0.7425", "Hf": "0.9821 0.9883 0.5007; 0.0188 0.7564 0.2472; 0.9832 0.4924 0.5021; 0.0105 0.2610 0.7481; 0.7327 0.7616 0.4935; 0.7325 0.2590 0.5059; 0.5043 0.7575 0.7401; 0.5165 0.7542 0.2475; 0.4878 0.4881 0.0019; 0.4831 0.4871 0.5008; 0.5149 0.2552 0.7497; 0.2672 0.9865 0.2509; 0.2354 0.7542 0.0013; 0.2305 0.7567 0.4993; 0.2449 0.2572 0.9921", "Zr": "0.0147 0.7580 0.7540; 0.9839 0.4827 0.9985; 0.0123 0.2603 0.2634; 0.7666 0.9844 0.7493; 0.7672 0.9932 0.2482; 0.7449 0.7608 0.0113; 0.7679 0.4892 0.2532; 0.7318 0.2574 0.9980; 0.4870 0.9857 0.9964; 0.4829 0.9904 0.4985; 0.5173 0.2563 0.2520; 0.2598 0.9883 0.7535; 0.2647 0.4911 0.7484; 0.2655 0.4881 0.2477; 0.2332 0.2549 0.5006", "O": "0.8574 0.8384 0.8653; 0.8822 0.8499 0.6197; 0.8666 0.8535 0.3714; 0.8915 0.8551 0.1215; 0.9453 0.5826 0.8179; 0.8166 0.5912 0.5505; 0.9380 0.5847 0.3163; 0.8186 0.5845 0.0685; 0.8728 0.3394 0.8809; 0.8779 0.3610 0.6296; 0.8676 0.3515 0.3814; 0.8857 0.3489 0.1304; 0.9341 0.0823 0.8065; 0.8141 0.0867 0.5668; 0.9351 0.0866 0.3193; 0.8098 0.0872 0.0675; 0.6140 0.8649 0.8732; 0.6300 0.8905 0.6242; 0.6139 0.8917 0.3729; 0.6369 0.8911 0.1252; 0.5677 0.6570 0.5681; 0.6855 0.6615 0.3135; 0.5718 0.6552 0.0675; 0.6041 0.3752 0.8837; 0.6278 0.3909 0.6276; 0.6182 0.3939 0.3788; 0.6349 0.3922 0.1283; 0.6760 0.1456 0.8226; 0.5652 0.1578 0.5694; 0.6849 0.1595 0.3237; 0.5625 0.1521 0.0758; 0.3636 0.8512 0.8727; 0.3788 0.8533 0.6233; 0.3656 0.8499 0.3735; 0.3905 0.8530 0.1222; 0.4446 0.5865 0.8193; 0.3199 0.5906 0.5708; 0.4354 0.5849 0.3171; 0.3184 0.5840 0.0681; 0.3650 0.3551 0.8724; 0.3815 0.3519 0.6244; 0.3656 0.3538 0.3744; 0.3864 0.3507 0.1222; 0.4293 0.0872 0.8211; 0.3134 0.0864 0.5699; 0.4322 0.0875 0.3204; 0.3079 0.0840 0.0676; 0.1136 0.8904 0.8832; 0.1305 0.8940 0.6266; 0.1151 0.8916 0.3781; 0.1482 0.8747 0.1360; 0.1889 0.6606 0.8192; 0.0688 0.6574 0.5708; 0.1853 0.6548 0.3237; 0.0728 0.6458 0.0743; 0.1198 0.3903 0.8753; 0.1314 0.3926 0.6257; 0.1165 0.3949 0.3767; 0.1343 0.3645 0.1234; 0.1794 0.1580 0.8209; 0.0616 0.1614 0.5649; 0.1814 0.1553 0.3163"}}, "notes_on_the_results": {"doubts": ["In r²SCAN and HSE06 the tetragonal cell has distorted with the cell's own period, and only 58 to 76% of the Hf and Zr that could have eight bonds keep them. That can halve its permittivity."]}, "run_times": ["one phase's search with PET-MAD, and its r²SCAN+rVV10 relaxations in our DFT code, 6 runs (96 atoms): 169 to 606 s each on 8 vCPUs (AMD EPYC).", "r²SCAN+rVV10 single points in our DFT code with a vacancy on each distinct site, and relaxations with steps from PET-MAD, 6 runs (94 to 95 atoms): 2,479 to 3,332 s each on 8 vCPUs (AMD EPYC).", "r²SCAN+rVV10 relaxations and responses to fields and strains, for 3 phases, in our DFT code (94 atoms): 4,356 s on 16 vCPUs (AMD EPYC).", "the phases relaxed again in r²SCAN, in our DFT code, with steps from PET-MAD (94 atoms): 303 s on 8 vCPUs (AMD EPYC).", "r²SCAN relaxations and responses to fields and strains, for 3 phases, in our DFT code (94 atoms): 2,285 s on 16 vCPUs (AMD EPYC).", "the phases relaxed again in PBEsol, in our DFT code, with steps from PET-MAD (94 atoms): 203 s on 8 vCPUs (AMD EPYC).", "PBEsol relaxations and responses to fields and strains, for 3 phases, in our DFT code (94 atoms): 1,701 s on 16 vCPUs (Intel Xeon).", "the phases relaxed again in LDA, in our DFT code, with steps from PET-MAD (94 atoms): 242 s on 8 vCPUs (AMD EPYC).", "LDA relaxations and responses to fields and strains, for 3 phases, in our DFT code (94 atoms): 998 s on 16 vCPUs (AMD EPYC).", "HSE06 relaxations and responses to fields and strains, for 3 phases, in our DFT code (94 atoms): 542 s on one H200."]}